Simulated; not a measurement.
{"formula": "ScCrCo2Sb2", "space_group": "Pmn2_1", "property": "plasma frequency and Fermi velocity", "method": {"name": "r²SCAN", "program": "The DFT code and BoltzTraP2 26.3.1", "known_error": "In our tests on 28 metals, its plasma frequencies missed the measured ones by 13% in the median and were mostly too high, most of all in the magnets Fe and FeSn, at 1.7 and 2.6 times the measured."}, "notes": ["BoltzTraP2 interpolated the bands from 430 irreducible k-points. The sums over the Fermi surface are at 300 K, without spin–orbit coupling. The plasma frequency is Drude's, unscreened. All electrons are taken to have one mean free path λ, which isn't calculated. Correlations that make electrons heavier are left out.", "These are the figures of the magnetic order that is given, and can change much with that order.", "The remaining notes are on the crystal's structure and ground state.", "r²SCAN puts the magnetic metals Cr, Fe and Co too low in energy beside many of their compounds, so one that has been made can seem unstable, most of all where that element is among its competing phases.", "r²SCAN can give a metal moments that are too large, or that the real one lacks, and can choose the wrong order."], "structure": {"cell": {"a": 4.24, "b": 8.435, "c": 5.965}, "sites": [["Sc", "2a", 0, 0.1244, 0], ["Cr", "2a", 0, 0.6238, 0.0202], ["Co", "2a", 0, 0.3841, 0.2655], ["Co", "2a", 0, 0.8587, 0.2395], ["Sb", "2a", 0, 0.1265, 0.4955], ["Sb", "2a", 0, 0.6224, 0.5194]], "relaxed_in": "r²SCAN", "starting_structure": "a calculated one from the Open Quantum Materials Database"}, "values": {"plasma_frequency_eV": 2.39, "rms_fermi_velocity_1e5_m_per_s": 2.86, "resistivity_times_mean_free_path_1e-16_ohm_m2": 27.6, "lowest_plasma_frequency_eV": 1.73, "highest_plasma_frequency_eV": 2.79, "resistivity_times_mean_free_path_along_best_axis_1e-16_ohm_m2": 17.5, "resistivity_times_mean_free_path_along_worst_axis_1e-16_ohm_m2": 76.5, "spin_polarisation_of_current_percent": -13}, "ground_state": {"method": "r²SCAN", "program": "dft", "energy_above_hull_meV_per_atom": 90, "magnetic_order": "ferrimagnetic"}, "notes_on_the_results": {"notes": ["The plasma frequency is 2.79 eV along a, 2.53 along c and 1.73 along b, with a root mean square of 2.39.", "The resistivity times λ is 17.5 × 10⁻¹⁶ Ω m² along a, 25.9 along c and 76.5 along b, with a harmonic mean of 27.6.", "The mean plasma frequency is 1.58 eV for the majority spin and 1.80 eV for the minority spin, which add in squares. In these sums the two spins have 0.37 and 0.11 states per eV and atom, with root-mean-square velocities of 2.14 and 4.57 × 10⁵ m/s. With one relaxation time, the current's spin polarisation is 13%, in favour of the minority spin."]}, "run_times": {"this_property": ["r²SCAN single point with band energies, 5 runs (12 atoms, 432 k-points, spin-polarised): from 48 s (bands at 69 k-points) to 94 s (bands at 320 k-points) on 16 vCPUs (AMD EPYC), summing to 6.4 min.", "BoltzTraP2, band interpolation and Boltzmann transport, 3 runs (12 atoms): from 5 s (12 bands, 69 irreducible k-points) to 7 s (14 bands, 430 irreducible k-points) on 4 vCPUs (AMD EPYC), summing to 18 s.", "Together these used 1.7 vCPU-hours."]}}